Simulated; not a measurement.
{"formula": "CrNbSe4", "space_group": "P-6m2", "property": "magnetic ground state among collinear orders", "method": {"name": "r²SCAN+rVV10", "program": "dft", "known_error": "On metals of V to Ni other than oxides and halides in our tests, it told rightly whether a magnet has a net moment or is an antiferromagnet in 82 of 96, made strong magnets' net moments 14% too large on average, and gave moments to 13 of 22 that have no magnetic order. Its competing phases and elements may have used any of our builds. Put on one zero, their energies agreed within 0.13 meV per atom in nine of ten, but about one magnetic run in fifty ended in another state."}, "notes": ["The moments are spins alone, and a site's is that within a sphere whose radius is about 0.4 of its atom's shortest bond.", "A label such as Se2 counts that element's sites, in the structure's order.", "Plain r²SCAN's moments in the antiferromagnetic metals that we tested were about right where the measured ones are large, but 1 to 2 μB too high where those are about 2 μB or less. Plain r²SCAN also gives moments, small or large, to many metals that have no magnetic order.", "Without a U, r²SCAN+rVV10 can turn an insulating sulfide or selenide with moments into a metal, as r²SCAN did GaV₄S₈ in our tests, though most such metals had no gap in HSE06 either."], "caution": "Some of these results are doubtful; see the notes after them.", "structure": {"cell": {"a": 3.419, "c": 12.787}, "sites": [["Cr", "1a", 0, 0, 0], ["Nb", "1d", "1/3", "2/3", 0.5], ["Se", "2g", 0, 0, 0.3682], ["Se", "2h", "1/3", "2/3", 0.12]], "relaxed_in": "r²SCAN+rVV10", "starting_structure": "a calculated one from the Open Quantum Materials Database"}, "values": {"magnetic_order": "antiferromagnetic", "kind_of_order_is_decided_in_this_method": true, "net_moment_μB_per_formula_unit": 0.0, "site_moments_μB": {"Cr": [2.43, -2.43, 2.36, -2.36], "Nb": [0.5, -0.5, 0.15, -0.15], "Se2": [0.23, -0.23, 0.1, -0.1]}, "list_of_orders": [{"order": "spins opposed in 1/3 of the Cr–Cr pairs at 3.44 Å, 1/3 of the Nb–Nb pairs at 3.44 Å and 1/6 of the Cr–Nb pairs at 6.66 Å", "energy_meV_per_magnetic_atom": -12.7}, {"order": "the ground state's order (spins opposed in 1/3 of the Cr–Cr pairs at 3.44 Å, none of the Nb–Nb pairs at 3.44 Å and 1/6 of the Cr–Nb pairs at 6.66 Å)", "energy_meV_per_magnetic_atom": -11.9}, {"order": "spins opposed in 1/3 of the Cr–Cr pairs at 3.44 Å, none of the Nb–Nb pairs at 3.44 Å and 2/3 of the Cr–Nb pairs at 6.66 Å", "energy_meV_per_magnetic_atom": -11.8}, {"order": "Cr opposed to Nb (spins opposed in none of the Cr–Cr pairs at 3.44 Å, none of the Nb–Nb pairs at 3.44 Å and all of the Cr–Nb pairs at 6.66 Å) (0.5 μB on Nb)", "energy_meV_per_magnetic_atom": -1.3}, {"order": "parallel spins (0.5 μB on Nb)", "energy_meV_per_magnetic_atom": 0}]}, "ground_state": {"method": "r²SCAN+rVV10", "program": "dft", "energy_above_hull_meV_per_atom": 112}, "notes_on_the_results": {"notes": ["By their coarse meshes of k-points, the list's energies can be several meV off.", "Spins are opposed in 1/3 of the Cr–Cr pairs at 3.42 Å and in none of the Nb–Nb pairs at 3.42 Å. The spins form (101) layers 2.6 to 3.1 Å apart, two up and two down.", "This is the lowest state found from 18 collinear starts. The list's distances and energies, per magnetic atom, are from rougher runs with fewer k-points, on the structure relaxed from parallel spins. With the two compared states relaxed and with the full k-points, this state lies 15.7 meV per magnetic atom below parallel spins. The order that is lowest in the list ends 0.4 meV per magnetic atom above this one. The list leaves out further states, from −11.3 up. The atoms that count as magnetic here are all of the Cr and half of the Nb.", "In its magnetic order, a distortion shifts atoms by up to 0.03 Å, which is averaged out in the structure that is given. Before that averaging, half of Cr has 6 Se (4 at 2.50 and 2 at 2.52 Å) and half has 6 Se (2 at 2.49 and 4 at 2.50 Å)."]}}